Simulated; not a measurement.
{"material": "amorphous SiO₂/largely crystalline HfO₂ with an oxide layer of 75% Ge and 25% Th", "family": "dipole layers between amorphous silica and largely crystalline hafnia", "design": {"dopant": "Ge", "codopant": "Th", "share": 25}, "added_cations_1e14_per_cm2": {"Ge": 5.44, "Th": 1.81}, "method": "Learned potentials made this structure. NEP89 quenched the two films, and PET-MAD relaxed them, and then, with every mass set to 25 u, melted the middle of the stack at 5000 K, held it at 3200 K for 4.5 ps, cooled it to 1400 K in 9 ps and then to 100 K, and relaxed it. r²SCAN at 500 eV (PAW, Γ point, dipole correction) then relaxed it for up to 12 steps, towards 0.12 eV/Å. Atoms tagged 0 stayed where the potentials put them, and those tagged 2 moved as one body. The undoped stacks' and crystalline oxides' values were calculated beforehand in the DFT code, with the same PAW files. A threshold shift is the vacuum step of a blank, which is the same stack with a layer of HfO₂, less this stack's.", "check_against_measurements": "This method missed its check: for six elements, differences between mean shifts were 0.32 V off, where 0.25 was allowed and predicting no change gives 0.44. That supports a large change's direction, and not its size. The other quantities are unchecked. No measured shift was compared for Ge. No measured shift was compared for Th.", "limits": "There is no silicon channel, gate metal or fixed charge, and the layer was put at the interface by hand. The potentials have no explicit long-range electrostatics. PET-MAD's energies favour large dipoles more than r²SCAN's do, so it probably exaggerates differences between layers. The slab's free faces can set its gap. The melt's height is fixed by an assumed volume for each oxide, which the added thickness mostly repeats.", "note": "This is one small glass. Its step scatters from glass to glass by 0.6 to 1.2 V, depending on the layer, so only the mean of many is a prediction. A state's shares are as the DFT code divides it among the atoms, and another division would give other shares.", "zero_of_the_shifts": "The blank only adds HfO₂ to HfO₂, which should shift nothing, yet its vacuum step lies 0.26 ± 0.05 V from that of the stack with no layer, for an unknown cause. So the zero of these shifts is unsure by about that much, and those from the blank were mostly more negative than the measured ones. This layer's mean shift is negative from the blank and positive from the stack with no layer, so the calculation doesn't show which way it moves a threshold.", "threshold_shift_of_all_cells_V": {"mean": -0.106, "standard_error": 0.07, "cells": 124, "mean_from_the_stack_with_no_layer": 0.166}, "r2SCAN": {"vacuum_step_hafnia_less_silica_eV": -2.073, "slab_gap_eV": 4.133, "highest_filled_state_shares": {"Si": 0.0, "O": 0.94, "Hf": 0.05, "Ge": 0.0, "Th": 0.0}, "lowest_empty_state_shares": {"Si": 0.0, "O": 0.39, "Hf": 0.6, "Ge": 0.0, "Th": 0.0}, "threshold_shift_V": 0.295, "largest_force_left_eV_per_angstrom": 0.086, "dopants": {"Ge": {"effective_coordination_number": 3.97, "oxygen_bond_angstrom": 1.751, "share_of_its_oxygens_on_Si": 0.2, "share_of_its_oxygens_on_Hf": 0.5}, "Th": {"effective_coordination_number": 4.43, "oxygen_bond_angstrom": 2.239, "share_of_its_oxygens_on_Si": 0.2, "share_of_its_oxygens_on_Hf": 0.6}}, "Si_O_Si_bridges": 45, "oxygens_on_one_Si": 6, "O_O_bonds": 0}, "structure_from_the_learned_potentials": {"cell_angstrom": [10.5, 10.5, 29.0], "elements": "Si O O Si O O O O O O O O O O Si O O O O Si O Si O Si O O O Si O O Si O Si Si O O O O O Si O O Si Si Si Si Si O O O O O O Si Si O O O Si Si Si Si O O O O O O Si Si O O O O O Hf O O Hf Hf O O O Hf Hf O Hf O Hf O O Hf O O O O O O O O O O Hf Hf O Hf O Hf Hf Hf O O Hf O O O O O O O O Hf O O O O O O Hf O O Hf O Hf Hf O Hf O Hf Hf Hf O O O O O O Ge O Th Ge Ge O Ge O Ge O O O O O O Ge O O Th O O", "tags": "011000001100101101111111010100100110011011101011111001101100001100000110122221121212221222111222221221211121111121112211121121211222111122212122111111111111111111111111", "positions_angstrom": [[5.218, 5.362, 7.836], [5.444, 4.988, 18.368], [8.494, 3.551, 9.226], [4.324, 3.213, 5.948], [1.137, 1.319, 5.763], [6.629, 0.207, 5.966], [0.399, 10.289, 7.918], [4.559, 6.758, 7.278], [2.107, 2.907, 10.364], [0.222, 9.86, 20.215], [2.836, 3.386, 5.306], [2.194, 7.564, 6.493], [0.835, 8.658, 10.0], [7.838, 1.337, 8.083], [1.647, 2.096, 9.032], [7.736, 6.049, 9.472], [4.456, 1.588, 6.076], [8.612, 1.128, 10.56], [5.877, 7.575, 10.692], [0.716, 3.156, 13.345], [5.244, 5.407, 9.416], [3.923, 10.236, 9.085], [5.814, 3.483, 13.676], [10.084, 5.681, 11.71], [0.028, 6.51, 5.345], [0.548, 1.565, 12.913], [10.154, 7.907, 7.498], [0.469, 8.606, 11.608], [5.563, 3.87, 5.072], [4.366, 4.037, 7.37], [2.958, 2.71, 11.737], [4.326, 9.26, 6.125], [7.028, 4.199, 5.773], [8.966, 5.086, 8.959], [0.897, 8.101, 16.52], [3.38, 8.829, 8.49], [7.637, 2.713, 5.982], [4.498, 9.894, 10.55], [2.13, 0.339, 14.695], [1.472, 2.885, 6.042], [6.322, 5.158, 11.689], [7.023, 9.79, 11.275], [5.609, 9.032, 11.354], [0.607, 7.782, 6.175], [5.165, 4.436, 12.548], [0.201, 0.11, 6.296], [8.503, 10.016, 10.743], [1.712, 6.224, 14.434], [2.265, 3.508, 12.979], [0.38, 3.192, 14.909], [5.196, 8.94, 12.914], [1.792, 2.91, 7.634], [9.182, 0.542, 5.985], [6.371, 6.081, 10.363], [8.888, 1.977, 9.207], [9.522, 5.233, 7.395], [8.896, 9.279, 9.334], [2.706, 0.827, 9.053], [10.381, 8.952, 8.731], [7.81, 1.194, 6.481], [5.103, 0.162, 6.518], [3.623, 8.076, 7.064], [0.021, 1.939, 9.116], [10.434, 4.278, 12.462], [5.194, 0.178, 8.125], [0.514, 9.245, 5.461], [6.644, 5.122, 7.068], [0.252, 3.848, 5.569], [9.777, 5.136, 5.807], [1.787, 0.487, 13.115], [4.392, 3.411, 11.557], [8.309, 4.967, 5.086], [0.171, 1.963, 19.508], [5.488, 8.547, 22.104], [5.489, 5.828, 21.919], [1.991, 7.083, 23.501], [1.99, 5.829, 21.919], [5.2, 2.545, 18.791], [6.991, 3.506, 18.603], [5.486, 1.827, 23.493], [7.206, 9.908, 20.234], [3.736, 0.534, 23.857], [5.624, 7.765, 18.003], [7.237, 9.665, 22.39], [0.238, 4.42, 22.407], [1.985, 3.302, 22.111], [3.633, 7.744, 17.661], [7.234, 2.974, 23.927], [8.985, 1.827, 23.495], [8.988, 3.306, 22.114], [10.099, 5.453, 10.09], [1.854, 3.118, 19.875], [9.046, 10.014, 18.274], [7.237, 8.229, 23.923], [1.981, 0.579, 21.906], [8.992, 5.834, 21.926], [8.984, 0.58, 21.906], [1.99, 8.549, 22.103], [0.255, 5.384, 16.776], [0.236, 2.974, 23.928], [5.486, 0.576, 21.905], [8.792, 4.496, 18.305], [3.738, 4.417, 22.4], [2.127, 10.468, 19.652], [7.357, 7.251, 19.971], [5.631, 6.243, 19.844], [3.739, 8.231, 23.922], [2.112, 6.299, 19.83], [5.433, 0.874, 19.804], [9.013, 5.97, 19.672], [2.738, 5.998, 17.931], [0.43, 4.648, 20.257], [5.489, 7.081, 23.502], [0.221, 7.117, 19.728], [3.904, 7.191, 19.941], [3.974, 9.876, 20.233], [7.234, 0.533, 23.862], [3.741, 5.786, 23.874], [6.807, 6.739, 14.447], [7.347, 1.984, 19.983], [3.003, 1.152, 12.235], [3.739, 9.666, 22.386], [6.158, 3.515, 16.601], [3.795, 1.781, 16.57], [7.239, 5.786, 23.88], [9.516, 6.915, 14.784], [8.989, 8.552, 22.112], [4.088, 7.047, 15.662], [9.014, 0.852, 19.796], [5.488, 3.301, 22.108], [0.246, 5.787, 23.883], [1.984, 1.827, 23.494], [3.324, 4.538, 20.263], [4.027, 3.624, 17.363], [7.334, 8.747, 18.505], [7.211, 4.721, 20.295], [0.24, 9.668, 22.388], [0.233, 0.532, 23.863], [8.991, 7.084, 23.508], [0.066, 8.592, 18.279], [7.238, 4.42, 22.405], [8.627, 6.024, 12.364], [3.736, 2.975, 23.923], [0.243, 8.23, 23.922], [8.239, 4.264, 14.824], [9.525, 9.335, 11.816], [3.563, 4.307, 15.6], [0.508, 6.652, 15.636], [1.484, 9.504, 12.501], [5.709, 8.515, 14.959], [6.811, 3.213, 15.039], [7.322, 0.691, 16.71], [3.868, 9.472, 16.453], [8.282, 5.908, 14.086], [1.617, 0.282, 17.644], [2.818, 0.393, 16.318], [0.491, 7.023, 11.985], [8.893, 7.434, 18.076], [2.12, 8.52, 18.841], [7.073, 1.442, 15.12], [7.418, 9.479, 16.231], [4.234, 5.617, 13.187], [3.358, 5.731, 14.7], [2.013, 3.411, 17.936], [8.325, 1.936, 17.524], [10.396, 3.326, 17.009], [6.204, 0.153, 18.02], [3.188, 1.667, 19.82]]}, "structure_after_r2SCAN": {"cell_angstrom": [10.5, 10.5, 29.0], "elements": "Si O O Si O O O O O O O O O O Si O O O O Si O Si O Si O O O Si O O Si O Si Si O O O O O Si O O Si Si Si Si Si O O O O O O Si Si O O O Si Si Si Si O O O O O O Si Si O O O O O Hf O O Hf Hf O O O Hf Hf O Hf O Hf O O Hf O O O O O O O O O O Hf Hf O Hf O Hf Hf Hf O O Hf O O O O O O O O Hf O O O O O O Hf O O Hf O Hf Hf O Hf O Hf Hf Hf O O O O O O Ge O Th Ge Ge O Ge O Ge O O O O O O Ge O O Th O O", "tags": "011000001100101101111111010100100110011011101011111001101100001100000110122221121212221222111222221221211121111121112211121121211222111122212122111111111111111111111111", "positions_angstrom": [[5.218, 5.362, 7.836], [5.646, 5.176, 18.138], [8.515, 3.569, 9.238], [4.324, 3.213, 5.948], [1.137, 1.319, 5.763], [6.629, 0.207, 5.966], [0.399, 10.289, 7.918], [4.559, 6.758, 7.278], [2.173, 2.958, 10.307], [0.414, 10.105, 20.03], [2.836, 3.386, 5.306], [2.194, 7.564, 6.493], [0.876, 8.679, 9.959], [7.838, 1.337, 8.083], [1.657, 2.098, 9.026], [7.803, 6.101, 9.416], [4.456, 1.588, 6.076], [8.614, 1.141, 10.561], [5.933, 7.604, 10.646], [0.839, 3.206, 13.218], [5.296, 5.424, 9.41], [3.926, 10.236, 9.078], [5.93, 3.538, 13.586], [10.201, 5.736, 11.619], [0.028, 6.51, 5.345], [0.664, 1.626, 12.755], [10.154, 7.907, 7.498], [0.556, 8.645, 11.567], [5.563, 3.87, 5.072], [4.366, 4.037, 7.37], [3.075, 2.769, 11.644], [4.326, 9.26, 6.125], [7.028, 4.199, 5.773], [9.004, 5.095, 8.944], [1.082, 8.313, 16.313], [3.38, 8.829, 8.49], [7.637, 2.713, 5.982], [4.547, 9.909, 10.524], [2.224, 0.443, 14.566], [1.472, 2.885, 6.042], [6.482, 5.177, 11.614], [7.082, 9.78, 11.329], [5.649, 9.045, 11.327], [0.607, 7.782, 6.175], [5.295, 4.478, 12.438], [0.201, 0.11, 6.296], [8.548, 10.03, 10.761], [1.906, 6.413, 14.263], [2.392, 3.564, 12.892], [0.524, 3.232, 14.782], [5.201, 8.95, 12.873], [1.792, 2.91, 7.634], [9.182, 0.542, 5.985], [6.449, 6.122, 10.308], [8.892, 1.989, 9.205], [9.522, 5.233, 7.395], [8.907, 9.278, 9.353], [2.701, 0.817, 9.061], [10.381, 8.952, 8.731], [7.81, 1.194, 6.481], [5.103, 0.162, 6.518], [3.623, 8.076, 7.064], [0.031, 1.942, 9.133], [10.543, 4.336, 12.37], [5.194, 0.178, 8.125], [0.514, 9.245, 5.461], [6.644, 5.122, 7.068], [0.252, 3.848, 5.569], [9.777, 5.136, 5.807], [1.898, 0.551, 12.981], [4.514, 3.451, 11.459], [8.309, 4.967, 5.086], [0.388, 2.201, 19.334], [5.696, 8.794, 21.906], [5.697, 6.074, 21.722], [2.199, 7.329, 23.303], [2.198, 6.075, 21.722], [5.408, 2.74, 18.648], [7.196, 3.694, 18.427], [5.694, 2.074, 23.295], [7.418, 10.122, 20.038], [3.944, 0.78, 23.66], [5.857, 7.955, 17.753], [7.445, 9.911, 22.192], [0.446, 4.666, 22.209], [2.193, 3.549, 21.913], [3.83, 7.911, 17.502], [7.442, 3.221, 23.729], [9.193, 2.074, 23.298], [9.196, 3.552, 21.916], [10.183, 5.485, 10.011], [2.08, 3.368, 19.688], [9.257, 10.218, 18.082], [7.445, 8.475, 23.726], [2.189, 0.825, 21.708], [9.2, 6.08, 21.728], [9.192, 0.827, 21.709], [2.198, 8.796, 21.905], [0.437, 5.58, 16.574], [0.444, 3.22, 23.731], [5.694, 0.823, 21.708], [8.985, 4.694, 18.119], [3.946, 4.664, 22.202], [2.317, 10.696, 19.469], [7.557, 7.455, 19.765], [5.84, 6.425, 19.62], [3.947, 8.477, 23.724], [2.287, 6.574, 19.658], [5.661, 1.06, 19.607], [9.223, 6.191, 19.46], [2.816, 6.24, 17.774], [0.638, 4.897, 20.052], [5.697, 7.327, 23.304], [0.392, 7.375, 19.558], [4.132, 7.413, 19.69], [4.173, 10.099, 20.041], [7.442, 0.779, 23.664], [3.949, 6.032, 23.677], [6.969, 6.852, 14.364], [7.562, 2.198, 19.819], [3.131, 1.209, 12.13], [3.947, 9.912, 22.188], [6.366, 3.578, 16.436], [3.989, 1.893, 16.38], [7.447, 6.032, 23.682], [9.698, 7.096, 14.604], [9.197, 8.798, 21.914], [4.276, 7.178, 15.525], [9.233, 1.076, 19.593], [5.696, 3.548, 21.91], [0.454, 6.033, 23.685], [2.192, 2.074, 23.296], [3.548, 4.78, 20.082], [4.247, 3.724, 17.16], [7.548, 8.937, 18.305], [7.403, 4.94, 20.1], [0.448, 9.914, 22.19], [0.441, 0.779, 23.665], [9.199, 7.33, 23.31], [0.272, 8.813, 18.068], [7.446, 4.666, 22.207], [8.745, 6.114, 12.248], [3.944, 3.221, 23.726], [0.451, 8.476, 23.724], [8.437, 4.416, 14.697], [9.616, 9.378, 11.811], [3.747, 4.481, 15.454], [0.695, 6.851, 15.45], [1.599, 9.556, 12.41], [5.899, 8.65, 14.881], [7.04, 3.336, 14.868], [7.606, 0.85, 16.532], [4.021, 9.627, 16.312], [8.447, 6.064, 13.973], [1.766, 0.468, 17.469], [2.965, 0.532, 16.146], [0.614, 7.061, 11.919], [9.108, 7.633, 17.867], [2.311, 8.729, 18.68], [7.41, 1.596, 14.941], [7.677, 9.633, 16.068], [4.372, 5.69, 13.02], [3.537, 5.891, 14.536], [2.245, 3.608, 17.754], [8.571, 2.104, 17.391], [10.591, 3.522, 16.87], [6.434, 0.361, 17.813], [3.372, 1.886, 19.617]]}, "run_times": ["melt and quench of 2 cells with the learned potential PET-MAD, 64 runs (168 atoms): 2,076 to 5,942 s each on 4 vCPUs (AMD EPYC, Intel Xeon).", "r²SCAN relaxation, 127 runs (168 atoms): 163 to 1,431 s each on 16 vCPUs (AMD EPYC, Intel Xeon).", "HSE06 single point, 4 runs (168 atoms): 518 to 877 s each on 16 vCPUs (AMD EPYC, Intel Xeon)."]}